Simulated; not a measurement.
{"formula": "FeC6N2H6S2Cl2", "space_group": "C2/c", "property": "a calculation that gave no result", "of": {"calculation": "the vibrations' shifts with pressure"}, "method": {"name": "the vibrations' shifts with pressure, for the crystal as relaxed in r²SCAN+rVV10", "program": "dft"}, "notes": ["The remaining notes are on the crystal's structure and ground state.", "Without a U, the gap in r²SCAN+rVV10 of a compound with moments on an open d shell can be several times too narrow.", "r²SCAN+rVV10 can choose the wrong magnetic order, or give one to a crystal that really has none."], "structure": {"cell": {"a": 17.632, "b": 3.615, "c": 14.731, "beta": 95.48}, "sites": [["Fe", "4e", 0, 0.0394, 0.25], ["C", "8f", 0.0854, 0.1281, 0.0789], ["C", "8f", 0.1652, 0.0657, 0.6942], ["C", "8f", 0.2143, 0.0572, 0.6283], ["N", "8f", 0.092, 0.0394, 0.1659], ["H", "8f", 0.0331, 0.2259, 0.0428], ["H", "8f", 0.1788, 0.1486, 0.7643], ["H", "8f", 0.2257, 0.376, 0.3662], ["S", "8f", 0.1674, 0.0855, 0.0275], ["Cl", "8f", 0.064, 0.4632, 0.8468]], "relaxed_in": "r²SCAN+rVV10", "starting_structure": "a measured one from the Crystallography Open Database"}, "ground_state": {"method": "r²SCAN+rVV10", "program": "dft", "energy_above_hull_meV_per_atom": 281, "magnetic_order": "antiferromagnetic"}, "notes_on_the_results": {"notes": ["No shifts with pressure are given, since the cell has a strain that costs next to nothing.", "The remaining notes are on the crystal's structure and ground state.", "Its volume ends 5% smaller than in the measured structure from which it began. The calculation leaves out thermal and zero-point expansion."]}, "run_times": {"this_calculation": ["r²SCAN+rVV10 relaxation in a fixed cell, 7 runs (76 atoms, 50 k-points, spin-polarised): from 13 min to 16 min (both of those: 12 steps) on 16 vCPUs (AMD EPYC), summing to 1.7 h."]}}